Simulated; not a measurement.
{"material": "amorphous ZrO₂ on Si", "family": "amorphous insulators on silicon, germanium and other cubic channels", "design": {"channel": "Si", "host": "Zr", "guest": null, "share": 0.1, "nitrogen": 0}, "what": "one periodic stack of amorphous ZrO₂ and Si(001), with two interfaces", "formula": "Zr37O90Si88", "method": "A stack is periodic, with two abrupt interfaces on Si(001), and has no native oxide, interlayer, hydrogen or fixed charge. The insulator has just enough extra anions to take the electrons of the faces' cut bonds. The insulator was melted and quenched between the faces by the learned potential PET-MAD, with every mass set to 25 u, under restraints that keep the channel whole, its back bonds free of anions, the anions apart and the film unpolarised. Then r²SCAN relaxed it for up to about eight steps at one k-point, with the channel's inner planes held, and lined up the two sides by the potentials at their atoms. The insulator's edges are medians over 6 cells of the glass alone, which PET-MAD quenched and r²SCAN relaxed. They are from PBE0 with 1/ε∞ of exact exchange, in one snapshot of PET-MAD's zero-point and 300 K vibrations. The channel's edges are HSE06's at r²SCAN's lattice, with the valence edge raised as spin–orbit coupling raises r²SCAN's. The code is our DFT code, but for the channel's lattice and spin–orbit shift and the glass's ε∞, which are VASP's.", "check_against_measurements": {"summary": "This method failed its check, against internal photoemission from one group on 12 channels and photoemission from seven groups on silicon. Between channels, a change in the insulator's conduction edge over the channel's valence edge was 0.68 eV off (root mean square), where 0.5 was allowed and predicting no change gives 0.70. A change of insulator was 0.69 eV off for electrons, against 0.64, and 0.87 for holes, against 0.92. Without silica, both were about twice as far off as predicting no change. Against internal photoemission, the conduction edges of insulators other than silica lay 0.5 eV too low on silicon, on average, and 0.5 eV too high on germanium. Barriers for holes were 0.7 eV too high on average, and Al₂O₃'s and HfO₂'s on silicon 0.9 to 2.3 eV too high. Nine of the alloy channels weren't compared, SiGe among them. The channel's gap, which the barrier for electrons subtracts, is unchecked, as are the density, the permittivity and the bonds.", "properties": {}}, "caveats": ["The potential feels no long-range field, and it sets where the ions near the interface end up, and so the interface's dipole. Melting eight pairs again in r²SCAN moved their mean barriers by up to 0.7 eV, and the standard errors leave that out.", "A stack has a gap if r²SCAN gives it over 0.3 eV at its one k-point. The others are averaged in, and the mean is unsound if they are the majority.", "By our own rule, a cell is partly crystallised if its cations' strongest Bragg peak is over half a perfect crystal's. Glassy ones have 0.15 to 0.4 of it, and some lie between.", "The hybrid's gaps of these glasses can miss those of real films by about 2 eV either way. Silica's is 9.9 eV against a measured 8.9 (Afanas'ev and Stesmans, 2000)."], "why_null": "On silicon, melts by this potential put the conduction edges of Al₂O₃, AlN and ZrO₂ 0.9 to 1.7 eV below those from internal photoemission, so such melts' barriers are left null where the cations are mostly Al or mostly Zr.", "against_photoemission": "In this design's mean, the insulator's conduction edge over the channel's valence edge is 0.84 eV below the median of 3 series of measurements (whose values span 1.0 eV), and the barrier for holes is 0.49 eV above the median of 3 series of measurements (whose values span 0.6 eV).", "this_stack": {"electron_barrier_ev": null, "hole_barrier_ev": null, "r2scan_gap_at_one_k_point_ev": 1.184}, "mean_of_all_stacks": {"electron_barrier_ev": null, "hole_barrier_ev": null, "percent_with_a_gap": 100.0}, "partly_crystallised": false, "strongest_bragg_peak_of_the_cations": 0.253, "mean_atom_of_the_channel_faces": {"bonds_to_insulator_anions": 2.0, "bonds_to_insulator_cations": 0.0, "bonds_along_the_face": 0.0, "share_with_under_four_bonds": 0.0}, "largest_force_left_ev_angstrom": 0.09, "quench_ps": 13.8, "structure_from_learned_potential": {"lattice_angstrom": [[10.88, 0.0, 0.0], [0.0, 10.88, 0.0], [0.0, 0.0, 29.456]], "sites_fractional": [["Si", 0.9845, 0.9673, 0.4724], ["Si", 0.2728, 0.2809, 0.4651], ["Si", 0.0306, 0.5158, 0.4623], ["Si", 0.2301, 0.7392, 0.4613], ["Si", 0.5177, 0.0282, 0.4645], ["Si", 0.722, 0.2362, 0.4603], ["Si", 0.4901, 0.4777, 0.457], ["Si", 0.7725, 0.7607, 0.4626], ["Si", 0.133, 0.3777, 0.415], ["Si", 0.3709, 0.1277, 0.4186], ["Si", 0.1214, 0.8785, 0.4173], ["Si", 0.3764, 0.6278, 0.4172], ["Si", 0.6238, 0.3702, 0.4102], ["Si", 0.882, 0.1242, 0.4236], ["Si", 0.6229, 0.8743, 0.4202], ["Si", 0.8789, 0.6188, 0.4172], ["Si", 0.9998, 0.2489, 0.3725], ["Si", 0.2495, 0.0012, 0.3713], ["Si", 0.9997, 0.7492, 0.3701], ["Si", 0.2533, 0.5043, 0.3689], ["Si", 0.4941, 0.2456, 0.3681], ["Si", 0.7535, 0.001, 0.3731], ["Si", 0.5009, 0.7531, 0.3712], ["Si", 0.7527, 0.4999, 0.3692], ["Si", 0.125, 0.125, 0.3232], ["Si", 0.375, 0.375, 0.3232], ["Si", 0.125, 0.625, 0.3232], ["Si", 0.375, 0.875, 0.3232], ["Si", 0.625, 0.125, 0.3232], ["Si", 0.875, 0.375, 0.3232], ["Si", 0.625, 0.625, 0.3232], ["Si", 0.875, 0.875, 0.3232], ["Si", 0.0, 0.0, 0.277], ["Si", 0.25, 0.25, 0.277], ["Si", 0.0, 0.5, 0.277], ["Si", 0.25, 0.75, 0.277], ["Si", 0.5, 0.0, 0.277], ["Si", 0.75, 0.25, 0.277], ["Si", 0.5, 0.5, 0.277], ["Si", 0.75, 0.75, 0.277], ["Si", 0.125, 0.375, 0.2308], ["Si", 0.375, 0.125, 0.2308], ["Si", 0.125, 0.875, 0.2308], ["Si", 0.375, 0.625, 0.2308], ["Si", 0.625, 0.375, 0.2308], ["Si", 0.875, 0.125, 0.2308], ["Si", 0.625, 0.875, 0.2308], ["Si", 0.875, 0.625, 0.2308], ["Si", 0.0, 0.25, 0.1847], ["Si", 0.25, 0.0, 0.1847], ["Si", 0.0, 0.75, 0.1847], ["Si", 0.25, 0.5, 0.1847], ["Si", 0.5, 0.25, 0.1847], ["Si", 0.75, 0.0, 0.1847], ["Si", 0.5, 0.75, 0.1847], ["Si", 0.75, 0.5, 0.1847], ["Si", 0.125, 0.125, 0.1385], ["Si", 0.375, 0.375, 0.1385], ["Si", 0.125, 0.625, 0.1385], ["Si", 0.375, 0.875, 0.1385], ["Si", 0.625, 0.125, 0.1385], ["Si", 0.875, 0.375, 0.1385], ["Si", 0.625, 0.625, 0.1385], ["Si", 0.875, 0.875, 0.1385], ["Si", 0.0027, 0.0002, 0.0911], ["Si", 0.2502, 0.2517, 0.0902], ["Si", 0.0026, 0.5001, 0.0917], ["Si", 0.2445, 0.7585, 0.0915], ["Si", 0.5043, 0.9951, 0.0923], ["Si", 0.7443, 0.2579, 0.0935], ["Si", 0.4966, 0.5035, 0.0921], ["Si", 0.7509, 0.7512, 0.0907], ["Si", 0.13, 0.3823, 0.0426], ["Si", 0.3824, 0.1231, 0.0473], ["Si", 0.1271, 0.8847, 0.04], ["Si", 0.372, 0.632, 0.0478], ["Si", 0.626, 0.3881, 0.0451], ["Si", 0.8782, 0.1369, 0.0511], ["Si", 0.6302, 0.8755, 0.0422], ["Si", 0.8798, 0.6285, 0.0456], ["Si", 0.9793, 0.2745, 0.0015], ["Si", 0.2881, 0.9857, 0.9958], ["Si", 0.0141, 0.7374, 0.9968], ["Si", 0.2313, 0.5373, 0.9978], ["Si", 0.5234, 0.2359, 0.0041], ["Si", 0.7394, 0.0366, 0.0043], ["Si", 0.4832, 0.7615, 0.9987], ["Si", 0.7732, 0.4905, 0.9981], ["O", 0.127, 0.6299, 0.4806], ["O", 0.3078, 0.5271, 0.5512], ["O", 0.9294, 0.1356, 0.7338], ["O", 0.8839, 0.3069, 0.9033], ["O", 0.5865, 0.2485, 0.7761], ["O", 0.2138, 0.2144, 0.8833], ["Zr", 0.565, 0.9357, 0.8462], ["Zr", 0.4045, 0.126, 0.6457], ["O", 0.5359, 0.4173, 0.6006], ["O", 0.6241, 0.1301, 0.4768], ["O", 0.803, 0.5973, 0.8626], ["O", 0.2511, 0.5443, 0.8565], ["Zr", 0.6521, 0.6579, 0.9001], ["Zr", 0.8535, 0.4144, 0.8476], ["O", 0.6668, 0.7646, 0.804], ["O", 0.7597, 0.3191, 0.5039], ["O", 0.9326, 0.1685, 0.5493], ["Zr", 0.9586, 0.2228, 0.6729], ["O", 0.655, 0.4845, 0.6856], ["O", 0.9978, 0.8662, 0.6408], ["O", 0.4627, 0.6356, 0.6405], ["O", 0.3873, 0.0087, 0.8614], ["O", 0.1067, 0.9437, 0.7256], ["O", 0.4145, 0.3132, 0.8628], ["O", 0.1173, 0.6314, 0.9854], ["O", 0.476, 0.903, 0.7783], ["O", 0.5088, 0.9569, 0.6158], ["O", 0.5477, 0.7196, 0.7266], ["O", 0.2814, 0.0382, 0.9435], ["O", 0.5857, 0.1714, 0.6301], ["Zr", 0.1749, 0.937, 0.6566], ["Zr", 0.2959, 0.3383, 0.7308], ["Zr", 0.2437, 0.3697, 0.8369], ["Zr", 0.7852, 0.4548, 0.7374], ["O", 0.8458, 0.0858, 0.8765], ["Zr", 0.9538, 0.023, 0.5879], ["O", 0.3171, 0.703, 0.7768], ["O", 0.3127, 0.2624, 0.6122], ["Zr", 0.0421, 0.2582, 0.7742], ["O", 0.8114, 0.4038, 0.6057], ["O", 0.7551, 0.2788, 0.7001], ["Zr", 0.6582, 0.3414, 0.6387], ["O", 0.1909, 0.9121, 0.8098], ["Zr", 0.8489, 0.6976, 0.8005], ["O", 0.5255, 0.553, 0.8637], ["O", 0.4187, 0.2541, 0.6953], ["Zr", 0.384, 0.8989, 0.5638], ["O", 0.6999, 0.8409, 0.8917], ["Zr", 0.0265, 0.184, 0.889], ["O", 0.6512, 0.0409, 0.7072], ["O", 0.8317, 0.1191, 0.633], ["Zr", 0.2901, 0.6413, 0.6549], ["Zr", 0.9861, 0.5184, 0.6371], ["O", 0.4647, 0.7466, 0.5565], ["Zr", 0.8937, 0.3388, 0.5485], ["O", 0.0407, 0.3404, 0.8424], ["Zr", 0.5019, 0.6637, 0.7943], ["O", 0.8684, 0.3745, 0.9885], ["O", 0.5563, 0.531, 0.5016], ["Zr", 0.8834, 0.9063, 0.9032], ["O", 0.7998, 0.016, 0.9546], ["O", 0.3894, 0.3737, 0.4724], ["O", 0.0225, 0.9561, 0.5262], ["O", 0.0052, 0.45, 0.5114], ["Zr", 0.3557, 0.6292, 0.8994], ["O", 0.686, 0.3311, 0.8651], ["O", 0.2781, 0.5158, 0.7048], ["Zr", 0.1698, 0.66, 0.5557], ["Zr", 0.6793, 0.0029, 0.6375], ["O", 0.4754, 0.7669, 0.8563], ["Zr", 0.6537, 0.8769, 0.743], ["O", 0.3073, 0.5167, 0.9513], ["O", 0.6632, 0.6489, 0.5961], ["O", 0.6832, 0.0107, 0.7976], ["O", 0.7225, 0.5539, 0.9518], ["O", 0.3261, 0.0106, 0.6961], ["Zr", 0.7292, 0.1585, 0.7552], ["O", 0.0677, 0.0943, 0.6383], ["O", 0.7599, 0.707, 0.5137], ["Zr", 0.2245, 0.9308, 0.8797], ["O", 0.0237, 0.7348, 0.7656], ["Zr", 0.3925, 0.1656, 0.9028], ["O", 0.7175, 0.8368, 0.6739], ["O", 0.3871, 0.4342, 0.786], ["O", 0.122, 0.2689, 0.7085], ["O", 0.0261, 0.1098, 0.8158], ["O", 0.5808, 0.0981, 0.8887], ["Zr", 0.5047, 0.5707, 0.5643], ["Zr", 0.6388, 0.6592, 0.6671], ["O", 0.2157, 0.2652, 0.5158], ["O", 0.1407, 0.4453, 0.7749], ["O", 0.7928, 0.9139, 0.5865], ["O", 0.0397, 0.3489, 0.6041], ["O", 0.2328, 0.2353, 0.7859], ["Zr", 0.3019, 0.8915, 0.7529], ["O", 0.7965, 0.6515, 0.7296], ["Zr", 0.5467, 0.3776, 0.8194], ["O", 0.8493, 0.6517, 0.6452], ["O", 0.2548, 0.7802, 0.6977], ["O", 0.4517, 0.9907, 0.5116], ["O", 0.511, 0.6995, 0.9487], ["O", 0.6394, 0.514, 0.784], ["Zr", 0.9284, 0.7683, 0.6959], ["O", 0.9272, 0.8409, 0.8385], ["O", 0.8695, 0.8734, 0.4678], ["O", 0.6457, 0.152, 0.9855], ["Zr", 0.7322, 0.187, 0.9111], ["O", 0.4576, 0.2621, 0.9559], ["O", 0.838, 0.3077, 0.7866], ["Zr", 0.8175, 0.7305, 0.577], ["O", 0.1701, 0.5367, 0.6151], ["O", 0.0631, 0.6331, 0.6877], ["Zr", 0.2159, 0.3615, 0.5747], ["O", 0.0343, 0.2015, 0.9587], ["O", 0.9466, 0.7899, 0.9515], ["Zr", 0.1636, 0.6113, 0.7516], ["O", 0.2327, 0.7779, 0.6049], ["O", 0.3854, 0.8724, 0.9899], ["O", 0.2474, 0.7737, 0.9066], ["O", 0.28, 0.0139, 0.6068], ["O", 0.9044, 0.5227, 0.7901], ["O", 0.0576, 0.9915, 0.8987], ["O", 0.9881, 0.6455, 0.5728], ["Zr", 0.0106, 0.947, 0.7837], ["O", 0.9361, 0.4176, 0.6921], ["O", 0.2542, 0.7937, 0.513], ["O", 0.8503, 0.8789, 0.7497]]}, "structure_after_r2scan": {"lattice_angstrom": [[10.88, 0.0, 0.0], [0.0, 10.88, 0.0], [0.0, 0.0, 29.456]], "sites_fractional": [["Si", 0.98, 0.9673, 0.4699], ["Si", 0.2727, 0.2768, 0.4632], ["Si", 0.0302, 0.5093, 0.461], ["Si", 0.2257, 0.7361, 0.4604], ["Si", 0.5179, 0.0242, 0.4642], ["Si", 0.718, 0.2339, 0.4591], ["Si", 0.4858, 0.476, 0.4559], ["Si", 0.7711, 0.7579, 0.4625], ["Si", 0.1332, 0.374, 0.4139], ["Si", 0.3718, 0.1239, 0.4184], ["Si", 0.1196, 0.8771, 0.4167], ["Si", 0.3742, 0.6273, 0.417], ["Si", 0.621, 0.3691, 0.4097], ["Si", 0.8795, 0.1245, 0.4231], ["Si", 0.622, 0.8713, 0.4203], ["Si", 0.8767, 0.6149, 0.4178], ["Si", 0.9982, 0.2474, 0.3716], ["Si", 0.2489, 0.9998, 0.3707], ["Si", 0.9977, 0.7464, 0.37], ["Si", 0.2524, 0.5035, 0.3684], ["Si", 0.4924, 0.2441, 0.3676], ["Si", 0.7521, 0.9993, 0.3729], ["Si", 0.4998, 0.7521, 0.3707], ["Si", 0.7509, 0.4983, 0.3688], ["Si", 0.125, 0.125, 0.3232], ["Si", 0.375, 0.375, 0.3232], ["Si", 0.125, 0.625, 0.3232], ["Si", 0.375, 0.875, 0.3232], ["Si", 0.625, 0.125, 0.3232], ["Si", 0.875, 0.375, 0.3232], ["Si", 0.625, 0.625, 0.3232], ["Si", 0.875, 0.875, 0.3232], ["Si", 0.0, 0.0, 0.277], ["Si", 0.25, 0.25, 0.277], ["Si", 0.0, 0.5, 0.277], ["Si", 0.25, 0.75, 0.277], ["Si", 0.5, 0.0, 0.277], ["Si", 0.75, 0.25, 0.277], ["Si", 0.5, 0.5, 0.277], ["Si", 0.75, 0.75, 0.277], ["Si", 0.125, 0.375, 0.2308], ["Si", 0.375, 0.125, 0.2308], ["Si", 0.125, 0.875, 0.2308], ["Si", 0.375, 0.625, 0.2308], ["Si", 0.625, 0.375, 0.2308], ["Si", 0.875, 0.125, 0.2308], ["Si", 0.625, 0.875, 0.2308], ["Si", 0.875, 0.625, 0.2308], ["Si", 0.0, 0.25, 0.1847], ["Si", 0.25, 0.0, 0.1847], ["Si", 0.0, 0.75, 0.1847], ["Si", 0.25, 0.5, 0.1847], ["Si", 0.5, 0.25, 0.1847], ["Si", 0.75, 0.0, 0.1847], ["Si", 0.5, 0.75, 0.1847], ["Si", 0.75, 0.5, 0.1847], ["Si", 0.125, 0.125, 0.1385], ["Si", 0.375, 0.375, 0.1385], ["Si", 0.125, 0.625, 0.1385], ["Si", 0.375, 0.875, 0.1385], ["Si", 0.625, 0.125, 0.1385], ["Si", 0.875, 0.375, 0.1385], ["Si", 0.625, 0.625, 0.1385], ["Si", 0.875, 0.875, 0.1385], ["Si", 0.0029, 0.9993, 0.0912], ["Si", 0.2508, 0.2501, 0.0903], ["Si", 0.0023, 0.499, 0.0918], ["Si", 0.2449, 0.7571, 0.0914], ["Si", 0.5029, 0.9944, 0.0918], ["Si", 0.7448, 0.2553, 0.0933], ["Si", 0.4972, 0.5019, 0.0919], ["Si", 0.7502, 0.7505, 0.091], ["Si", 0.1281, 0.3779, 0.0428], ["Si", 0.378, 0.1189, 0.0458], ["Si", 0.1235, 0.8805, 0.0395], ["Si", 0.3693, 0.6276, 0.0476], ["Si", 0.6227, 0.3819, 0.0445], ["Si", 0.8766, 0.1324, 0.0503], ["Si", 0.6262, 0.8705, 0.0416], ["Si", 0.8764, 0.6254, 0.046], ["Si", 0.9773, 0.2709, 0.0016], ["Si", 0.2829, 0.978, 0.995], ["Si", 0.01, 0.7319, 0.9971], ["Si", 0.2263, 0.5338, 0.9987], ["Si", 0.5205, 0.2294, 0.0027], ["Si", 0.7372, 0.0299, 0.0047], ["Si", 0.4773, 0.7563, 0.9982], ["Si", 0.772, 0.4841, 0.9994], ["O", 0.1233, 0.6259, 0.4789], ["O", 0.3001, 0.5174, 0.5511], ["O", 0.9147, 0.1172, 0.7333], ["O", 0.8678, 0.2899, 0.9035], ["O", 0.5789, 0.2453, 0.7736], ["O", 0.2016, 0.2015, 0.8827], ["Zr", 0.5524, 0.919, 0.8455], ["Zr", 0.3842, 0.1128, 0.6451], ["O", 0.5345, 0.4035, 0.5968], ["O", 0.6216, 0.1285, 0.4778], ["O", 0.7911, 0.5828, 0.8618], ["O", 0.2415, 0.5297, 0.8565], ["Zr", 0.6438, 0.6414, 0.9015], ["Zr", 0.8405, 0.3993, 0.8475], ["O", 0.6501, 0.7529, 0.8027], ["O", 0.7558, 0.324, 0.501], ["O", 0.9102, 0.1646, 0.5461], ["Zr", 0.9429, 0.2082, 0.6726], ["O", 0.6449, 0.4676, 0.6833], ["O", 0.9751, 0.8475, 0.632], ["O", 0.4552, 0.6131, 0.64], ["O", 0.3743, 0.9968, 0.8592], ["O", 0.0583, 0.8999, 0.7164], ["O", 0.4012, 0.2973, 0.8611], ["O", 0.1136, 0.6275, 0.9843], ["O", 0.4613, 0.8883, 0.7754], ["O", 0.4904, 0.9478, 0.6165], ["O", 0.5355, 0.7062, 0.7246], ["O", 0.2706, 0.0278, 0.942], ["O", 0.5667, 0.1608, 0.6302], ["Zr", 0.1539, 0.9144, 0.6519], ["Zr", 0.278, 0.3253, 0.7305], ["Zr", 0.2288, 0.3554, 0.8368], ["Zr", 0.7708, 0.4394, 0.7365], ["O", 0.834, 0.0706, 0.8759], ["Zr", 0.9346, 0.0194, 0.5842], ["O", 0.3023, 0.6874, 0.7741], ["O", 0.3029, 0.2523, 0.6112], ["Zr", 0.0263, 0.2413, 0.7743], ["O", 0.8051, 0.3956, 0.6043], ["O", 0.7459, 0.2635, 0.6991], ["Zr", 0.6522, 0.3256, 0.636], ["O", 0.1769, 0.9023, 0.8045], ["Zr", 0.8325, 0.6826, 0.7993], ["O", 0.5146, 0.5416, 0.8642], ["O", 0.3971, 0.2331, 0.6966], ["Zr", 0.3712, 0.8904, 0.5616], ["O", 0.6879, 0.8246, 0.8909], ["Zr", 0.0147, 0.1702, 0.8902], ["O", 0.6371, 0.0277, 0.7062], ["O", 0.8121, 0.1172, 0.6307], ["Zr", 0.2824, 0.6259, 0.6536], ["Zr", 0.9746, 0.5062, 0.6363], ["O", 0.4495, 0.7364, 0.5592], ["Zr", 0.8878, 0.3378, 0.5462], ["O", 0.026, 0.3249, 0.8425], ["Zr", 0.4867, 0.651, 0.7925], ["O", 0.8715, 0.3743, 0.9877], ["O", 0.5512, 0.5316, 0.5005], ["Zr", 0.872, 0.8927, 0.9029], ["O", 0.7934, 0.0054, 0.9541], ["O", 0.3865, 0.3721, 0.4724], ["O", 0.0152, 0.9581, 0.5242], ["O", 0.0126, 0.4424, 0.5108], ["Zr", 0.3445, 0.6182, 0.899], ["O", 0.6733, 0.3168, 0.8631], ["O", 0.2601, 0.5009, 0.7032], ["Zr", 0.1593, 0.6468, 0.5543], ["Zr", 0.6625, 0.9939, 0.6358], ["O", 0.4553, 0.7547, 0.8529], ["Zr", 0.6398, 0.8628, 0.7412], ["O", 0.2989, 0.5084, 0.9514], ["O", 0.6549, 0.645, 0.5949], ["O", 0.6642, 0.9988, 0.7963], ["O", 0.7179, 0.5434, 0.9524], ["O", 0.291, 0.9993, 0.6955], ["Zr", 0.7156, 0.1445, 0.7544], ["O", 0.0468, 0.0779, 0.6371], ["O", 0.7613, 0.7065, 0.5143], ["Zr", 0.2119, 0.9193, 0.8766], ["O", 0.0078, 0.7158, 0.7686], ["Zr", 0.3823, 0.1516, 0.9023], ["O", 0.7073, 0.8254, 0.6721], ["O", 0.3722, 0.4209, 0.7851], ["O", 0.1058, 0.2522, 0.7089], ["O", 0.0139, 0.0916, 0.8144], ["O", 0.5691, 0.0787, 0.8879], ["Zr", 0.4994, 0.5617, 0.5636], ["Zr", 0.6319, 0.6442, 0.666], ["O", 0.214, 0.2553, 0.5138], ["O", 0.1249, 0.432, 0.7748], ["O", 0.7735, 0.9123, 0.5836], ["O", 0.0317, 0.3369, 0.6022], ["O", 0.2177, 0.2229, 0.7859], ["Zr", 0.2929, 0.8769, 0.75], ["O", 0.7841, 0.6368, 0.7278], ["Zr", 0.5318, 0.3675, 0.819], ["O", 0.8374, 0.6377, 0.6442], ["O", 0.2495, 0.7682, 0.6943], ["O", 0.4504, 0.9806, 0.5108], ["O", 0.5026, 0.6905, 0.9481], ["O", 0.6229, 0.5042, 0.7825], ["Zr", 0.9163, 0.7625, 0.6943], ["O", 0.9111, 0.8298, 0.837], ["O", 0.8638, 0.8744, 0.4665], ["O", 0.6441, 0.1452, 0.9851], ["Zr", 0.7183, 0.1705, 0.9107], ["O", 0.4595, 0.2505, 0.9528], ["O", 0.8271, 0.2919, 0.786], ["Zr", 0.8132, 0.7277, 0.5784], ["O", 0.1592, 0.5244, 0.6141], ["O", 0.0494, 0.6254, 0.687], ["Zr", 0.2065, 0.3506, 0.5725], ["O", 0.0309, 0.1973, 0.9581], ["O", 0.939, 0.7798, 0.9513], ["Zr", 0.1462, 0.5972, 0.7508], ["O", 0.2188, 0.7636, 0.6042], ["O", 0.3813, 0.8667, 0.9865], ["O", 0.234, 0.7631, 0.9036], ["O", 0.262, 0.0004, 0.6049], ["O", 0.8866, 0.5066, 0.7891], ["O", 0.0466, 0.9784, 0.8978], ["O", 0.9782, 0.6309, 0.5721], ["Zr", 0.9931, 0.9284, 0.782], ["O", 0.9237, 0.4047, 0.6911], ["O", 0.2456, 0.7874, 0.513], ["O", 0.831, 0.8606, 0.7504]]}, "definitions": "The barrier for holes is the channel's valence edge less the insulator's, and that for electrons is the insulator's conduction edge less the channel's. By our own rule, the glass's valence edge passes over one filled level for every 20 anions, which in oxides usually puts it 0.2 to 0.7 eV under the highest, and with nitrogen can put it further. Its conduction edge passes over up to as many empty levels that are spread over fewer than ten atoms.", "run_times": ["r²SCAN and HSE06 on the channel's crystal in our DFT code (8 atoms): 26 s on 16 vCPUs (Intel Xeon).", "melt, quench and vibrations of the glass with PET-MAD, 6 runs (99 atoms): 888 to 1,535 s each on 4 vCPUs (AMD EPYC, Intel Xeon).", "r²SCAN relaxation of the glass in our DFT code, 6 runs (99 atoms): 70 to 394 s each on 16 vCPUs (AMD EPYC, Intel Xeon).", "levels of the glass in our DFT code, once with HSE06 and twice with dielectric-dependent PBE0, 6 runs (99 atoms): 195 to 486 s each on 16 vCPUs (AMD EPYC, Intel Xeon).", "melt and quench of the insulator on the channel with PET-MAD, 10 runs (215 atoms): 505 to 852 s each on 16 vCPUs (AMD EPYC, Intel Xeon).", "r²SCAN relaxation of the stack in our DFT code, 10 runs (215 atoms): 92 to 251 s each on 16 vCPUs (AMD EPYC, Intel Xeon)."]}